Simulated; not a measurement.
{"formula": "Hf3AuGa3", "space_group": "C2/m", "property": "relaxed structure and formation energy", "method": {"name": "r²SCAN", "program": "our DFT code", "known_error": "On alloys and other crystals with few anions or none in our tests, it missed measured formation enthalpies by 0.05 eV per atom and volumes by 1.5% on average. Its competing phases and elements may have used any of our builds. Put on one zero, their energies agreed within 0.13 meV per atom in nine of ten, but about one magnetic run in fifty ended in another state."}, "notes": ["A learned potential took the relaxation's first steps, and DFT finished it. No distortion of lower symmetry was looked for, except any that an order of spins or orbitals brings, so the crystal may be unstable against one.", "The values with spin–orbit coupling rest on a further run, with no atom moved. All the others leave it out. In our tests on six compounds, our DFT code and VASP differed by 0.01 eV per atom on average in the coupling's effect on the formation energy.", "The hull is built from a list of measured and predicted phases of these elements, in the same method. Most of those were relaxed by a learned potential and then loosely by DFT, which in a few left the potential's cell as it was.", "In our tests the cohesive energies of 22 transition metals missed by 0.4 eV per atom on average, and a compound carries its elements' errors in proportion.", "The states at the Fermi level are averaged over about 0.1 eV.", "A label such as Hf1 counts that element's sites, in the structure's order.", "The formation energy is relative to hcp Hf, fcc Au and α-Ga.", "Our list of phases has no other structure of this formula, so none was compared."], "structure": {"cell": {"a": 10.213, "b": 4.016, "c": 13.191, "beta": 108.77}, "sites": [["Hf", "4i", 0.0119, 0, 0.3674], ["Hf", "4i", 0.1108, 0, 0.9237], ["Hf", "4i", 0.2356, 0, 0.2201], ["Au", "4i", 0.2708, 0, 0.6147], ["Ga", "4i", 0.3758, 0, 0.4559], ["Ga", "4i", 0.3859, 0, 0.9274], ["Ga", "4i", 0.4905, 0, 0.7788]], "relaxed_in": "r²SCAN", "before_relaxation": {"source": "a guess, made by putting other elements into a known structure and scaling its cell", "space_group": "C2/m", "cell": {"a": 10.182, "b": 4.052, "c": 13.297, "beta": 109.2}, "sites": [["Hf", "4i", 0.0228, 0, 0.3755], ["Hf", "4i", 0.1057, 0, 0.9209], ["Hf", "4i", 0.2397, 0, 0.2241], ["Au", "4i", 0.2632, 0, 0.6101], ["Ga", "4i", 0.3657, 0, 0.4553], ["Ga", "4i", 0.3825, 0, 0.9261], ["Ga", "4i", 0.4771, 0, 0.7696]]}}, "values": {"formation_energy_eV_per_atom": -0.556, "energy_above_hull_meV_per_atom": 36, "cohesive_energy_eV_per_atom": 4.99, "band_gap_eV": 0.0, "states_at_fermi_level_per_eV_per_atom": 0.6, "unenhanced_sommerfeld_coefficient_mJ_per_K2_per_mol_of_atoms": 1.41, "density_g_per_cm3": 12.21, "volume_Å3_per_atom": 18.29, "magnetic_order": "none", "formation_energy_with_spin_orbit_eV_per_atom": -0.569, "band_gap_with_spin_orbit_eV": 0.0, "states_at_fermi_level_with_spin_orbit_per_eV_per_atom": 0.61, "dimensions_of_bonding": 3, "is_polar": false, "nearest_neighbours_Å": {"Ga–Ga": 2.43, "Au–Ga": 2.5, "Hf–Ga": 2.77}, "neighbours": {"Hf1": "6 Ga (2 at 2.78, 2 at 2.89 and 2 at 3.01 Å), 3 Au (2 at 2.95 and 1 at 2.97 Å) and 5 Hf at 3.44 to 3.64 Å [1 more Au at 3.48 Å]", "Hf2": "7 Ga at 2.77 to 3.06 Å and 8 Hf at 3.43 to 3.70 Å", "Hf3": "6 Ga (3 at 2.79, 1 at 2.98 and 2 at 3.06 Å), 2 Au at 2.98 Å and 7 Hf at 3.43 to 3.70 Å", "Au": "4 Ga (2 at 2.50, 1 at 2.57 and 1 at 2.64 Å) and 5 Hf (2 at 2.95, 1 at 2.97 and 2 at 2.98 Å)", "Ga1": "1 Ga at 2.43 Å, 3 Au (2 at 2.50 and 1 at 2.64 Å) and 5 Hf (2 at 2.89, 1 at 2.98 and 2 at 3.01 Å)", "Ga2": "2 Ga at 2.50 and 2.52 Å (94° apart) and 7 Hf (3 at 2.79, 2 at 2.80 and 2 at 3.06 Å)", "Ga3": "1 Ga at 2.52 Å, 1 Au at 2.57 Å and 7 Hf at 2.77 to 3.06 Å"}, "shortest_distances_of_other_pairs_Å": {"Au–Au": 3.54}, "lowest_mixture_of_other_formulas": [{"formula": "HfGa", "space_group": "I4_1/amd", "share_of_atoms": 0.571, "formation_energy_eV_per_atom": -0.604, "structure_is_by_analogy": true}, {"formula": "HfAuGa", "space_group": "P-6m2", "share_of_atoms": 0.429, "formation_energy_eV_per_atom": -0.574, "structure_is_from": "the Materials Project"}], "energy_above_that_mixture_meV_per_atom": 36}, "notes_on_the_results": {"notes": ["The HfGa in the mixture lies 29 meV per atom below a measured form, which is in space group Pbcm (COD 1522450).", "No lower state came from starting with parallel or opposed spins."]}, "run_times": {"relaxation_and_ground_state": ["The learned potential PET-MAD, first guess at the structure, which DFT may not use (14 atoms): 9 s on 4 vCPUs (AMD EPYC).", "Our DFT code, r²SCAN single point, 4 runs (14 atoms): from 16 s (144 k-points, light settings) to 23 s (36 k-points, spin-polarised) on 4 vCPUs (AMD EPYC), summing to 77 s.", "Our DFT code, r²SCAN single point, 9 runs: from 12 s (14 atoms, 144 k-points, spin-polarised, light settings) to 63 s (28 atoms, 72 k-points, spin-polarised, light settings) on 16 vCPUs (Intel Xeon), summing to 5.1 min.", "Our DFT code, r²SCAN relaxation (14 atoms, 144 k-points, 6 steps): 23 s on 16 vCPUs (Intel Xeon).", "Our DFT code, r²SCAN single point with band energies (14 atoms, 200 k-points, bands at 252 k-points): 40 s on 16 vCPUs (Intel Xeon).", "Our DFT code, r²SCAN single point with density of states (14 atoms, 98 k-points, 784-point k-mesh for the density of states): 32 s on 16 vCPUs (Intel Xeon).", "Our DFT code, r²SCAN+SOC single point with density of states (14 atoms, 98 k-points, 784-point k-mesh for the density of states): 3.3 min on 16 vCPUs (Intel Xeon).", "Together these used 2.8 vCPU-hours."]}}